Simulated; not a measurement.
{"formula": "SrCa2RhO5", "space_group": "Immm", "property": "altermagnetism and spin splitting", "method": {"name": "r²SCAN", "program": "dft", "known_error": "Its classing of a given order agreed with a second analysis for all 137 antiferromagnets in our tests, so it is as sure as the calculated order and structure."}, "notes": ["In the calculated order, spins are opposed in half of the Rh–Rh pairs at 3.72 Å. The real crystal's pattern can be another.", "The remaining notes are on the crystal's structure and ground state.", "r²SCAN can choose the wrong magnetic order, or give one to a crystal that really has none."], "caution": "The crystal's structure or ground state is in some doubt; see the notes after the results.", "structure": {"cell": {"a": 3.717, "b": 5.712, "c": 11.269}, "sites": [["Sr", "2a", 0, 0, 0], ["Ca", "4j", 0.5, 0, 0.2865], ["Rh", "2c", 0.5, 0.5, 0], ["O", "2d", 0.5, 0, 0.5], ["O", "8l", 0, 0.2428, 0.3678]], "relaxed_in": "r²SCAN", "starting_structure": "a calculated one from the Alexandria database"}, "values": {"is_altermagnet": false, "largest_spin_moment_within_a_sphere_μB": 0.4}, "ground_state": {"method": "r²SCAN", "program": "dft", "energy_above_hull_meV_per_atom": 39, "magnetic_order": "antiferromagnetic"}, "notes_on_the_results": {"notes": ["It isn't an altermagnet, since a translation takes one spin's atoms to the other's, which makes the two spins' bands the same at every k-point. None of the orders that were searched is one.", "The remaining notes are on the crystal's structure and ground state.", "In its magnetic order, a distortion shifts atoms by up to 0.03 Å, which is averaged out in the structure that is given.", "Without a U, the gap in r²SCAN of a compound with moments on an open d shell can be several times too narrow.", "The ground state leaves out spin–orbit coupling, which is strong on Rh, and can change or remove the moments, and with them the order and any gap."]}}